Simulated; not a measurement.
{"formula": "Ca4PtAgAu2", "space_group": "R-3m", "property": "orbital make-up of the electronic states", "method": {"name": "r²SCAN, with Löwdin's projections of the states", "program": "our DFT code", "known_error": "In our tests on 61 crystals, our DFT code and VASP agreed within 0.05 eV on a centre and 1 point on a share nine times in ten, but another choice of orbitals often changes a share by 10 to 60% of itself, and typically moves a centre by 0.1 eV, or by 0.3 for an early metal's d and 0.7 for a metal's p."}, "notes": ["Our DFT code projects the states on free atoms' orbitals, made orthogonal by Löwdin's method, and our own script averages over energy, so counts and shares are approximate.", "A shell's centre is the mean energy of the middle 80% of its filled states, over all its element's atoms, and its marks are the means around their 10% and 90% points. Its count includes its share of the bonds, so a formally empty shell has one too.", "Energies are from the Fermi level, and states are counted down to −12 eV. A shell may have gaps between its marks, so its centre is a mean and needn't be a level. Weight in a distant band can pull a mark far out, and the centre too.", "Densities of states are of both spins, and are converged to about 5%, except beside narrow peaks and in dips. Those at the Fermi level are averaged over about 0.1 eV, so beside a steep edge they take in its tail.", "The empty d shell of Ca is projected on for the shares, and not for the counts.", "The d shell of Ca is wide enough to take in part of the neighbours' states, so its weight at the Fermi level can be too high.", "These states are calculated without spin–orbit coupling, which would split Au 5d and Pt 5d."], "caution": "Some of these results are doubtful; see the notes after them.", "values": {"filled_shells": {"Pt 5d": {"electrons_per_atom": 9.5, "centre_eV": -2.83, "lower_mark_eV": -3.5, "upper_mark_eV": -2.3}, "Ag 4d": {"electrons_per_atom": 9.9, "centre_eV": -5.16, "lower_mark_eV": -5.5, "upper_mark_eV": -4.5}, "Au 5d": {"electrons_per_atom": 9.8, "centre_eV": -4.81, "lower_mark_eV": -5.3, "upper_mark_eV": -4.3}}, "states_at_the_fermi_level_per_eV_per_atom": 0.69, "mean_states_per_eV_per_atom_in_ranges_from_the_fermi_level": {"−1.5 to 0 eV": 0.27, "−0.3 to 0 eV": 0.5, "0 to 0.3 eV": 0.66, "0 to 1.5 eV": 0.55}, "shares_at_the_fermi_level_percent": {"Ca 3d": 54, "Pt 5d": 2, "Au 5d": 2, "Ag 4d": 1, "the rest": 42}, "states_at_the_fermi_level_per_eV_per_atom_of_its_element": {"Ca 3d": 0.74, "Pt 5d": 0.13, "Ag 4d": 0.03, "Au 5d": 0.045}}, "structure": {"cell": {"a": 5.079, "c": 24.794}, "sites": [["Ca", "6c", 0, 0, 0.12], ["Ca", "6c", 0, 0, 0.3702], ["Pt", "3a", 0, 0, 0], ["Ag", "3b", 0, 0, 0.5], ["Au", "6c", 0, 0, 0.2452]], "relaxed_in": "r²SCAN", "starting_structure": "a calculated one from the Alexandria database"}, "ground_state": {"method": "r²SCAN", "program": "our DFT code", "energy_above_hull_meV_per_atom": 39, "magnetic_order": "none"}, "notes_on_the_results": {"notes": ["Within 1.5 eV of the Fermi level the density of states, per eV and atom and averaged over about 0.1 eV, is highest (0.69) at the Fermi level. Within 1.5 eV of the Fermi level it is lowest (0.17) at −0.95 eV.", "The rest of the states lies in shells that aren't named, such as most elements' outer s, or in no orbital, as between the atoms. At the Fermi level it is so large that the named shells are a poor description. Most metals' empty p shells aren't projected on, so their neighbours' counts and shares take in part of that weight."]}, "run_times": {"this_property": ["Our DFT code, r²SCAN single point with density of states, 2 runs (8 atoms, 8×8×8 k-mesh, 15×15×15 k-mesh for the density of states): 22 to 24 s each on 16 vCPUs (AMD EPYC).", "Of these, the runs added for the analysis of the shells (methods run: r²SCAN) used 6.4 vCPU-minutes.", "Of these, the runs added for the analysis of the Fermi level (methods run: r²SCAN) used 5.9 vCPU-minutes.", "A calculation may also rest on runs that weren't added for it."]}}